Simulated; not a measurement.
{"subject": "Diffusion of Cu along the Σ5 (310)[001] symmetric tilt boundary of Ta (bcc)", "series": ["Solutes and the host's own atoms diffusing along the Σ5 (310)[001] symmetric tilt boundary of Ta (bcc), in which the moving element changes", "Diffusion of Cu along grain boundaries of Ta (bcc), in which the boundary changes", "Diffusion of Cu along the Σ5 (310)[001] symmetric tilt boundary of metals, in which the host changes"], "method": "Plane-wave PAW r²SCAN, at a cutoff of 450 eV, with no spin–orbit coupling, zero-point energy, tunnelling or entropy. The periodic cell has 152 sites and one defect, 9.9 Å from its images. Its size is fixed, as are the atoms at its second boundary, 13.5 Å away. The perfect crystal's cell has 128 sites, and meshes that are about as dense. A learned potential proposed the defect's forms and the hops between them, some of several atoms at once, within about 4.5 Å of the boundary. An optimiser of ours then relaxed on r²SCAN's forces the forms that might be lowest, and the forms and saddles of the lowest routes, aiming at 0.03 eV/Å, on 4 k-points and with a Gaussian smearing of 0.25 eV. Those runs had no spin. For some lesser hop it found only a path that stays under the route's top, and no saddle. Hops in which atoms pass from site to site in a ring round the cell were left out. Each relaxed hop was traced from end to end, in steps that move no atom by more than about 1 Å, so a short one may have no points but its ends and its top. No frequencies were calculated. Each energy is a single point on 21 k-points, with a search for lower electronic states, extrapolated from a smearing of 0.15 eV. There the program solves a few k-points and interpolates to the rest, and the search's trials take a coarser mesh. The other methods are such single points on r²SCAN's deciding structures, on 21 k-points, scaled to their own volume of Ta: PBEsol (360 eV, lengths × 0.9924) and RPBE (360 eV, lengths × 1.0104). Lengths, charges and moments are r²SCAN's. A route is a chain of hops that carries Cu on without end, at least partly along the named direction, and its migration barrier is its highest point over that defect's lowest form. A guest and its vacancy or extra atom travel together, within about half the cell's width, so routes on which they part are left out. Each activation energy counts from the lowest state in its own cell, so where the boundary binds the mover it can have a higher one than the crystal and still carry more. An activation energy adds the cost of forming that defect from the lowest state of Cu in the same cell, with the host's atoms taken from or given to the perfect crystal.", "known_errors": "In random cases without a gap, a second search, twice as hard and on another potential, changed the easiest direction's value by 0.03 eV on average (2% of the mean value), and by over 0.1 eV in 4 of 32, and the other direction's by 0.02 eV on average (1% of the mean value), and by over 0.1 eV in 3 of 32. In tests, mostly of metals' grain boundaries, a new search in a cell of about twice the area changed the easiest direction's value by 0.15 eV on average (8% of the mean value), and by over 0.1 eV in 7 of 12, and the other direction's by 0.13 eV on average (6% of the mean value), and by over 0.1 eV in 3 of 11. One ordered boundary or interface at 0 K isn't a real one, which is more disordered and has many routes.", "lab_check": "This sort missed its lab check, of activation energies in metals. Differences between guests in one metal were off by 0.41 eV, or 148% of their measured size. Differences between metals' self-diffusion were off by 0.50 eV, or 54% of their measured size. Most guests' measurements are of the triple product, which includes segregation, and were compared with the route's top over the guest in the perfect crystal. The median of three of our higher-energy boundaries stood for a polycrystal. Each was taken in its easiest direction, though a real polycrystal needs the harder ones too.", "clean_boundary": {"method": "r²SCAN", "crystal": "bcc", "sigma": 5, "disorientation_deg": 36.87, "energy_J_m2": 1.425, "excess_volume_A": 0.3, "work_of_separation_J_m2": 4.27, "roomiest_hole_radius_A": 2.14, "roomiest_hole_radius_in_the_bulk_A": 1.85, "repeat_in_coincidence_cells": 3, "found_by": "A search of 6,943 trials on interatomic potentials, ranked by the learned PET-MAD, varied the grains' slide, the boundary's number of atoms and its repeat, at the crystal's composition. r²SCAN relaxed the lowest candidates, and this is the lowest of those that ended soundly, or the simplest that ties with it. Another form lies within 3% of its energy.", "parted_faces": "That work of separation is to the faces that its cut leaves. "}, "in_the_perfect_crystal": [{"defect": "Cu on a site", "searched": {"PET-MAD": {"starts": 5, "forms": 1}, "r²SCAN": {"forms": 1}}, "forms": [{"form": "A", "Cu": {"neighbours_A": {"Ta": [2.84, 2.84, 2.84, 2.84, 2.84, 2.84, 2.84, 2.84, 3.32, 3.32, 3.32, 3.32, 3.32, 3.32]}, "next_atom_beyond_those_A": 4.66, "Voronoi_volume_A3": 17.8, "from_the_nearest_Ta_site_A": 0.0, "Bader_charge_e": -0.8}, "over_the_lowest_form_eV": {"r²SCAN": 0.0}}], "lowest_form_over_the_lowest_state_of_Cu_here_eV": {"r²SCAN": 0.0, "PBEsol": 0.0, "RPBE": 0.0}}, {"defect": "Cu in place of Ta, with one Ta vacancy", "searched": {"PET-MAD": {"starts": 25, "forms": 5, "paths": 8}, "r²SCAN": {"forms": 2, "paths": 1}}, "forms": [{"form": "A", "Cu": {"neighbours_A": {"Ta": [2.81, 2.81, 2.81, 2.81, 2.83, 2.83, 2.83, 2.83, 3.23, 3.28, 3.28, 3.28, 3.28]}, "next_atom_beyond_those_A": 4.6, "Voronoi_volume_A3": 17.5, "from_the_nearest_Ta_site_A": 0.08, "Bader_charge_e": -0.92}, "emptiest_Ta_site_before_it_was_emptied": {"neighbours_A": {"Ta": [2.86, 2.86, 2.86, 2.86, 2.86, 2.86, 2.86, 2.86, 3.3, 3.3, 3.3, 3.3, 3.3, 3.3]}, "next_atom_beyond_those_A": 4.67, "Voronoi_volume_A3": 18.0}, "nearest_atom_to_that_site_now_A": 2.68, "Cu_to_that_A": 3.38, "over_the_lowest_form_eV": {"r²SCAN": 0.0}}, {"form": "B", "Cu": {"neighbours_A": {"Ta": [2.8, 2.8, 2.81, 2.82, 2.86, 2.86, 2.86, 3.22, 3.23, 3.23, 3.3, 3.3, 3.3]}, "next_atom_beyond_those_A": 4.59, "Voronoi_volume_A3": 18.9, "from_the_nearest_Ta_site_A": 0.03, "Bader_charge_e": -0.75}, "emptiest_Ta_site_before_it_was_emptied": {"neighbours_A": {"Ta": [2.86, 2.86, 2.86, 2.86, 2.86, 2.86, 2.86, 2.86, 3.3, 3.3, 3.3, 3.3, 3.3, 3.3]}, "next_atom_beyond_those_A": 4.67, "Voronoi_volume_A3": 18.0}, "nearest_atom_to_that_site_now_A": 2.66, "Cu_to_that_A": 2.89, "over_the_lowest_form_eV": {"r²SCAN": 0.4}}], "lowest_form_over_the_lowest_state_of_Cu_here_eV": {"r²SCAN": 2.7, "PBEsol": 2.75, "RPBE": 2.52}, "main_hops": [{"hop": 1, "between_forms": ["B", "B"], "atoms_that_move_A": [["Cu", 2.93]], "Cu_at_the_top": {"neighbours_A": {"Ta": [2.73, 2.73, 2.73, 2.74, 2.74, 2.74]}, "next_atom_beyond_those_A": 3.41, "Voronoi_volume_A3": 20.2, "Bader_charge_e": -0.61}, "top_over_its_two_ends_eV": {"r²SCAN": [0.78, 0.78]}, "top_over_the_lowest_form_eV": {"r²SCAN": 1.18}}], "lowest_route_in_any_direction": {"hops_in_a_repeat": 5, "repeat_A": 2.86, "highest_hop": 1, "migration_barrier_eV": {"r²SCAN": 1.18, "PBEsol": 1.07, "RPBE": 0.98}}}, {"defect": "Cu as an interstitial, or on a site beside an interstitial Ta atom", "searched": {"PET-MAD": {"starts": 77, "forms": 7, "paths": 227}, "r²SCAN": {"forms": 2, "paths": 4, "further_tops_looked_at": 16}}, "forms": [{"form": "A", "Cu": {"neighbours_A": {"Ta": [2.24, 2.35, 2.36, 2.62, 2.62]}, "next_atom_beyond_those_A": 3.12, "Voronoi_volume_A3": 15.0, "from_the_nearest_Ta_site_A": 1.36, "Bader_charge_e": -1.16}, "host_atoms_well_off_their_sites": 1, "over_the_lowest_form_eV": {"r²SCAN": 0.0}}, {"form": "B", "Cu": {"neighbours_A": {"Ta": [2.26, 2.27, 2.5, 2.51, 2.78, 2.79]}, "next_atom_beyond_those_A": 3.15, "Voronoi_volume_A3": 14.8, "from_the_nearest_Ta_site_A": 1.51, "Bader_charge_e": -1.17}, "over_the_lowest_form_eV": {"r²SCAN": 0.04}}], "lowest_form_over_the_lowest_state_of_Cu_here_eV": {"r²SCAN": 2.81, "PBEsol": 3.08, "RPBE": 2.91}, "main_hops": [{"hop": 1, "between_forms": ["A", "A"], "atoms_that_move_A": [["Cu", 2.37], ["Ta", 0.99], ["Ta", 0.92]], "Cu_at_the_top": {"neighbours_A": {"Ta": [2.26, 2.27, 2.5, 2.51, 2.77, 2.8]}, "next_atom_beyond_those_A": 3.14, "Voronoi_volume_A3": 14.8, "Bader_charge_e": -1.17}, "top_over_its_two_ends_eV": {"r²SCAN": [0.04, 0.04]}, "top_over_the_lowest_form_eV": {"r²SCAN": 0.04}}], "lowest_route_in_any_direction": {"hops_in_a_repeat": 2, "repeat_A": 3.3, "highest_hop": 1, "migration_barrier_eV": {"r²SCAN": 0.04, "PBEsol": 0.05, "RPBE": 0.05}}}], "at_the_boundary": [{"defect": "Cu on a site", "searched": {"PET-MAD": {"starts": 29, "forms": 13}, "r²SCAN": {"forms": 2}}, "forms": [{"form": "A", "Cu": {"height_A": 0.65, "neighbours_A": {"Ta": [2.6, 2.63, 2.65, 2.75, 2.78, 2.78, 2.79, 2.95, 3.0]}, "next_atom_beyond_those_A": 3.3, "Voronoi_volume_A3": 16.7, "from_the_nearest_Ta_site_A": 0.17, "Bader_charge_e": -0.94}, "over_the_lowest_form_eV": {"r²SCAN": 0.0}}], "lowest_form_over_the_lowest_state_of_Cu_here_eV": {"r²SCAN": 0.0, "PBEsol": 0.0, "RPBE": 0.0}}, {"defect": "Cu in place of Ta, with one Ta vacancy", "searched": {"PET-MAD": {"starts": 292, "forms": 248, "paths": 295}, "r²SCAN": {"forms": 5, "paths": 4, "further_tops_looked_at": 18}}, "forms": [{"form": "A", "Cu": {"height_A": 0.66, "neighbours_A": {"Ta": [2.55, 2.65, 2.67, 2.71, 2.71, 2.71, 2.72, 2.73, 2.9]}, "next_atom_beyond_those_A": 3.48, "Voronoi_volume_A3": 15.8, "from_the_nearest_Ta_site_A": 0.24, "Bader_charge_e": -1.1}, "emptiest_Ta_site_before_it_was_emptied": {"height_A": 0.76, "neighbours_A": {"Ta": [2.64, 2.79, 2.85, 2.85, 2.86, 2.9, 2.95, 2.98, 3.14, 3.14, 3.23, 3.24]}, "next_atom_beyond_those_A": 4.01, "Voronoi_volume_A3": 18.0}, "nearest_atom_to_that_site_now_A": 2.19, "Cu_to_that_A": 3.27, "over_the_lowest_form_eV": {"r²SCAN": 0.0}}, {"form": "B", "Cu": {"height_A": 0.74, "neighbours_A": {"Ta": [2.52, 2.56, 2.65, 2.66, 2.7, 2.75, 2.78]}, "next_atom_beyond_those_A": 3.09, "Voronoi_volume_A3": 16.2, "from_the_nearest_Ta_site_A": 0.32, "Bader_charge_e": -1.09}, "emptiest_Ta_site_before_it_was_emptied": {"height_A": 0.76, "neighbours_A": {"Ta": [2.64, 2.79, 2.85, 2.85, 2.86, 2.9, 2.95, 2.98, 3.14, 3.14, 3.23, 3.24]}, "next_atom_beyond_those_A": 4.01, "Voronoi_volume_A3": 18.0}, "nearest_atom_to_that_site_now_A": 2.14, "Cu_to_that_A": 3.39, "over_the_lowest_form_eV": {"r²SCAN": 0.22}}, {"form": "C", "Cu": {"height_A": 0.62, "neighbours_A": {"Ta": [2.55, 2.64, 2.67, 2.67, 2.72, 2.73, 2.92, 3.02, 3.07]}, "next_atom_beyond_those_A": 3.49, "Voronoi_volume_A3": 17.3, "from_the_nearest_Ta_site_A": 0.22, "Bader_charge_e": -1.01}, "emptiest_Ta_site_before_it_was_emptied": {"height_A": 1.03, "neighbours_A": {"Ta": [2.67, 2.79, 2.84, 2.86, 2.91, 3.0, 3.02, 3.05, 3.14, 3.38]}, "next_atom_beyond_those_A": 3.43, "Voronoi_volume_A3": 19.2}, "nearest_atom_to_that_site_now_A": 2.19, "Cu_to_that_A": 2.76, "over_the_lowest_form_eV": {"r²SCAN": 1.09}}, {"form": "D", "Cu": {"height_A": 0.74, "neighbours_A": {"Ta": [2.54, 2.57, 2.61, 2.73, 2.76, 2.82, 2.85, 2.85, 2.99, 3.28]}, "next_atom_beyond_those_A": 3.93, "Voronoi_volume_A3": 16.5, "from_the_nearest_Ta_site_A": 0.32, "Bader_charge_e": -1.11}, "emptiest_Ta_site_before_it_was_emptied": {"height_A": 2.0, "neighbours_A": {"Ta": [2.67, 2.85, 2.87, 2.91, 2.95, 2.97, 3.01, 3.02, 3.11, 3.17, 3.23]}, "next_atom_beyond_those_A": 3.6, "Voronoi_volume_A3": 19.2}, "nearest_atom_to_that_site_now_A": 2.23, "Cu_to_that_A": 2.77, "over_the_lowest_form_eV": {"r²SCAN": 1.44}}], "lowest_form_over_the_lowest_state_of_Cu_here_eV": {"r²SCAN": 1.04, "PBEsol": 0.88, "RPBE": 0.96}, "main_hops": [{"hop": 1, "between_forms": ["A", "B"], "atoms_that_move_A": [["Cu", 3.53]], "Cu_at_the_top": {"height_A": 0.07, "neighbours_A": {"Ta": [2.4, 2.49, 2.53, 2.84, 2.91, 2.91, 2.98]}, "next_atom_beyond_those_A": 3.44, "Voronoi_volume_A3": 18.5, "Bader_charge_e": -0.86}, "top_over_its_two_ends_eV": {"r²SCAN": [1.46, 1.24]}, "top_over_the_lowest_form_eV": {"r²SCAN": 1.46}}, {"hop": 2, "between_forms": ["D", "C"], "atoms_that_move_A": [["Ta", 2.74], ["Ta", 1.3], ["Ta", 0.84]], "Ta_at_the_top": {"height_A": 1.52, "neighbours_A": {"Cu": [2.52], "Ta": [2.76, 2.8, 2.84, 2.99, 3.04, 3.1, 3.29]}, "next_atom_beyond_those_A": 3.45, "Voronoi_volume_A3": 21.6, "Bader_charge_e": 0.26}, "top_over_its_two_ends_eV": {"r²SCAN": [0.5, 0.85]}, "top_over_the_lowest_form_eV": {"r²SCAN": 1.94}}], "lowest_route_along_[001]": {"hops_in_a_repeat": 8, "repeat_A": {"[001]": 1.65, "[1-30]": 5.23}, "highest_hop": 2, "migration_barrier_eV": {"r²SCAN": 1.94, "PBEsol": 2.07, "RPBE": 1.82}}, "lowest_route_along_[1-30]": {"hops_in_a_repeat": 8, "repeat_A": {"[001]": 1.65, "[1-30]": 5.23}, "highest_hop": 2, "migration_barrier_eV": {"r²SCAN": 1.94, "PBEsol": 2.07, "RPBE": 1.82}}}, {"defect": "Cu as an interstitial, or on a site beside an interstitial Ta atom", "searched": {"PET-MAD": {"starts": 252, "forms": 58, "paths": 478}, "r²SCAN": {"forms": 1, "paths": 1, "further_tops_looked_at": 1}}, "forms": [{"form": "A", "Cu": {"height_A": 0.62, "neighbours_A": {"Ta": [2.43, 2.43, 2.53, 2.62, 2.69, 2.75, 2.79, 2.79]}, "next_atom_beyond_those_A": 3.1, "Voronoi_volume_A3": 14.7, "from_the_nearest_Ta_site_A": 1.8, "Bader_charge_e": -1.26}, "over_the_lowest_form_eV": {"r²SCAN": 0.0}}], "lowest_form_over_the_lowest_state_of_Cu_here_eV": {"r²SCAN": 0.12, "PBEsol": 0.23, "RPBE": 0.22}, "main_hops": [{"hop": 1, "between_forms": ["A", "A"], "atoms_that_move_A": [["Cu", 3.01], ["Ta", 0.91]], "Cu_at_the_top": {"height_A": 0.39, "neighbours_A": {"Ta": [2.32, 2.38, 2.43, 2.59, 2.77]}, "next_atom_beyond_those_A": 3.02, "Voronoi_volume_A3": 16.3, "Bader_charge_e": -1.0}, "top_over_its_two_ends_eV": {"r²SCAN": [2.06, 2.06]}, "top_over_the_lowest_form_eV": {"r²SCAN": 2.06}}], "lowest_route_along_[001]": {"hops_in_a_repeat": 2, "repeat_A": {"[001]": 1.65, "[1-30]": 5.23}, "highest_hop": 1, "migration_barrier_eV": {"r²SCAN": 2.06, "PBEsol": 2.11, "RPBE": 1.94}}, "lowest_route_along_[1-30]": {"hops_in_a_repeat": 2, "repeat_A": {"[001]": 1.65, "[1-30]": 5.23}, "highest_hop": 1, "migration_barrier_eV": {"r²SCAN": 2.06, "PBEsol": 2.11, "RPBE": 1.94}}}], "result": {"in the perfect crystal": {"carried_in_r²SCAN_by": "Cu as an interstitial, or on a site beside an interstitial Ta atom", "activation_energy_eV": {"r²SCAN": 2.85, "PBEsol": 3.13, "RPBE": 2.95}}, "along [001]": {"carried_in_r²SCAN_by": "Cu as an interstitial, or on a site beside an interstitial Ta atom", "activation_energy_eV": {"r²SCAN": 2.18, "PBEsol": 2.34, "RPBE": 2.15}}, "along [1-30]": {"carried_in_r²SCAN_by": "Cu as an interstitial, or on a site beside an interstitial Ta atom", "activation_energy_eV": {"r²SCAN": 2.18, "PBEsol": 2.34, "RPBE": 2.15}}, "segregation_energy_eV_negative_if_bound": {"r²SCAN": -0.8, "PBEsol": -0.85, "RPBE": -0.74}, "easiest_top_over_the_lowest_state_in_the_perfect_crystal_eV": {"r²SCAN": 1.38, "PBEsol": 1.5, "RPBE": 1.42}, "easiest_direction_less_the_perfect_crystal_eV": {"r²SCAN": -0.68, "PBEsol": -0.79, "RPBE": -0.8}, "agreement": "The methods agree on the sign. In r²SCAN, PBEsol and RPBE the activation energy is lower along the boundary. They span 0.12 eV, or 15% of the largest.", "with_the_segregation_energy_counted": {"about": "That difference plus the segregation energy is the change in the activation energy of the flux of Cu, while it's dilute and in equilibrium with the perfect crystal. A strongly bound one soon fills its sites, and then gains less.", "easiest_direction_less_the_perfect_crystal_eV": {"r²SCAN": -1.48, "PBEsol": -1.63, "RPBE": -1.53}, "agreement": "The methods agree on the sign. In r²SCAN, PBEsol and RPBE that flux has a lower activation energy along the boundary. They span 0.15 eV, or 9% of the largest."}, "log10_rates": {"about": "The common logarithm of (kT/h) exp(−E/kT), per second, with that activation energy as E. The prefactor is assumed, and entropies and correlation are left out, so it may be off by a few powers of ten.", "at_100_C": {"easiest direction": {"r²SCAN": -16.6, "PBEsol": -18.7, "RPBE": -16.1, "spread": 2.6}, "perfect crystal": {"r²SCAN": -25.6, "PBEsol": -29.4, "RPBE": -27.0, "spread": 3.8}}, "at_400_C": {"easiest direction": {"r²SCAN": -3.2, "PBEsol": -4.4, "RPBE": -2.9, "spread": 1.5}, "perfect crystal": {"r²SCAN": -8.2, "PBEsol": -10.3, "RPBE": -8.9, "spread": 2.1}}}}, "structures": {"of": "Cu as an interstitial, or on a site beside an interstitial Ta atom, at the boundary, relaxed in r²SCAN", "cell_A": [[9.9145, 0.0, 0.0], [-3.3048, 10.4508, 0.0], [0.0, 0.0, 27.0863]], "boundary_at_z_A": 13.54, "symbols": "Ta Ta Ta Ta Ta Ta Ta Ta Ta Ta Ta Ta Ta Ta Ta Ta Ta Ta Ta Ta Ta Ta Ta Ta Ta Ta Ta Ta Ta Ta Ta Ta Ta Ta Ta Ta Ta Ta Ta Ta Ta Ta Ta Ta Ta Ta Ta Ta Ta Ta Ta Ta Ta Ta Ta Ta Ta Ta Ta Ta Ta Ta Ta Ta Ta Ta Ta Ta Ta Ta Ta Ta Ta Ta Ta Ta Ta Ta Ta Ta Ta Ta Ta Ta Ta Ta Ta Ta Ta Ta Ta Ta Ta Ta Ta Ta Ta Ta Ta Ta Ta Ta Ta Ta Ta Ta Ta Ta Ta Ta Ta Ta Ta Ta Ta Ta Ta Ta Ta Ta Ta Ta Ta Ta Ta Ta Ta Ta Ta Ta Ta Ta Ta Ta Ta Ta Ta Ta Ta Ta Ta Ta Ta Ta Ta Ta Ta Ta Ta Ta Ta Ta Cu", "lowest_form_A": [[3.7, 8.57, 0.0], [7.23, 5.45, 0.76], [2.65, 3.88, 0.76], [0.13, 5.2, 1.03], [0.39, 2.35, 1.96], [2.46, 6.86, 2.0], [3.29, 4.25, 25.09], [-0.44, 4.96, 25.13], [0.96, 2.58, 26.05], [1.83, 6.49, 26.32], [6.4, 8.06, 26.33], [4.52, 5.96, 27.08], [2.05, 13.8, 0.0], [5.58, 10.67, 0.76], [1.0, 9.1, 0.76], [-1.52, 10.42, 1.03], [-1.26, 7.58, 1.96], [0.81, 12.08, 2.0], [1.63, 9.47, 25.09], [-2.09, 10.19, 25.13], [-0.7, 7.81, 26.05], [0.17, 11.71, 26.32], [4.75, 13.28, 26.33], [2.87, 11.18, 27.08], [5.48, 7.64, 2.05], [5.13, 4.55, 2.74], [-1.27, 4.46, 3.17], [2.11, 4.33, 3.3], [7.0, 6.52, 4.1], [0.42, 6.52, 4.12], [3.81, 6.54, 4.27], [5.38, 8.66, 5.13], [3.79, 3.36, 5.22], [0.4, 3.36, 5.24], [0.43, 0.28, 6.22], [5.4, 5.5, 6.23], [2.06, 5.46, 6.26], [3.77, 7.61, 7.26], [2.07, 2.35, 7.3], [7.04, 7.58, 7.28], [7.06, 4.48, 8.3], [3.69, 4.49, 8.32], [0.43, 4.41, 8.41], [2.05, 6.51, 9.26], [5.42, 6.56, 9.4], [0.46, 1.35, 9.42], [5.37, 3.53, 10.25], [7.1, 8.64, 10.28], [2.34, 3.23, 10.8], [0.4, 5.41, 11.41], [3.52, 6.09, 11.48], [6.94, 5.52, 11.72], [4.68, 3.73, 12.78], [0.18, 2.37, 12.78], [2.05, 4.46, 13.48], [2.82, 1.77, 13.57], [-0.69, 5.02, 14.17], [4.17, 6.38, 14.17], [6.3, 4.57, 14.78], [5.92, 8.16, 15.7], [3.86, 3.51, 15.58], [1.06, 2.79, 15.58], [1.46, 5.86, 16.2], [7.8, 5.93, 16.71], [4.4, 6.07, 16.84], [-0.38, 3.93, 17.71], [6.12, 3.85, 17.67], [2.74, 3.9, 17.9], [1.23, 1.75, 18.73], [2.79, 7.08, 18.78], [6.18, 7.06, 18.78], [6.19, 10.17, 19.81], [1.19, 4.94, 19.83], [4.55, 4.98, 19.84], [2.85, 2.82, 20.84], [4.54, 8.09, 20.87], [-0.44, 2.86, 20.88], [-0.47, 5.95, 21.85], [2.93, 5.96, 21.88], [6.18, 6.03, 21.95], [4.61, 3.92, 22.81], [1.23, 3.9, 22.97], [6.16, 9.12, 23.0], [1.26, 6.94, 23.78], [-0.47, 1.83, 23.92], [4.3, 7.15, 24.34], [6.29, 5.02, 25.04], [3.82, 12.87, 2.05], [3.48, 9.77, 2.74], [-2.93, 9.68, 3.17], [0.46, 9.56, 3.3], [5.35, 11.75, 4.09], [-1.23, 11.75, 4.12], [2.15, 11.77, 4.27], [3.73, 13.89, 5.13], [2.14, 8.58, 5.22], [-1.25, 8.58, 5.23], [-1.22, 5.5, 6.24], [3.75, 10.74, 6.22], [0.4, 10.69, 6.25], [2.12, 12.85, 7.27], [0.44, 7.56, 7.29], [5.38, 12.81, 7.3], [5.41, 9.74, 8.27], [2.05, 9.73, 8.29], [-1.19, 9.65, 8.35], [0.38, 11.75, 9.25], [3.74, 11.79, 9.41], [-1.19, 6.53, 9.42], [3.7, 8.75, 10.24], [5.37, 13.86, 10.42], [0.76, 8.57, 10.7], [-1.31, 10.63, 11.47], [1.66, 11.41, 11.58], [5.42, 10.75, 11.53], [3.95, 13.03, 12.58], [3.21, 9.21, 12.83], [-1.19, 7.68, 12.43], [0.49, 9.67, 13.58], [1.39, 7.08, 13.46], [-2.3, 10.07, 14.3], [2.22, 11.84, 14.42], [4.81, 10.63, 14.54], [4.77, 13.22, 15.59], [2.66, 8.63, 15.57], [-0.5, 7.93, 15.53], [-0.3, 11.08, 16.36], [6.27, 11.15, 16.78], [2.86, 11.3, 16.9], [-2.06, 9.07, 17.64], [4.5, 9.17, 17.77], [1.15, 9.09, 17.74], [-0.45, 6.99, 18.66], [1.14, 12.28, 18.77], [4.57, 12.31, 18.82], [4.51, 15.38, 19.77], [-0.43, 10.14, 19.76], [2.88, 10.19, 19.82], [1.18, 8.05, 20.82], [2.88, 13.32, 20.86], [-2.08, 8.08, 20.84], [-2.1, 11.17, 21.86], [1.28, 11.17, 21.86], [4.52, 11.25, 21.97], [2.95, 9.14, 22.81], [-0.43, 9.12, 22.96], [4.5, 14.34, 22.99], [-0.38, 12.16, 23.79], [-2.12, 7.06, 23.92], [2.64, 12.38, 24.34], [4.64, 10.24, 25.04], [5.69, 8.06, 12.44], [7.24, 6.83, 14.16]], "top_of_the_easiest_route_A": [[3.7, 8.57, 0.0], [7.23, 5.45, 0.76], [2.65, 3.88, 0.76], [0.13, 5.2, 1.03], [0.39, 2.35, 1.96], [2.46, 6.86, 2.0], [3.29, 4.25, 25.09], [-0.44, 4.96, 25.13], [0.96, 2.58, 26.05], [1.83, 6.49, 26.32], [6.4, 8.06, 26.33], [4.52, 5.96, 27.08], [2.05, 13.8, 0.0], [5.58, 10.67, 0.76], [1.0, 9.1, 0.76], [-1.52, 10.42, 1.03], [-1.26, 7.58, 1.96], [0.81, 12.08, 2.0], [1.63, 9.47, 25.09], [-2.09, 10.19, 25.13], [-0.7, 7.81, 26.05], [0.17, 11.71, 26.32], [4.75, 13.28, 26.33], [2.87, 11.18, 27.08], [5.48, 7.63, 2.04], [5.14, 4.53, 2.74], [-1.28, 4.44, 3.16], [2.11, 4.31, 3.29], [7.0, 6.5, 4.08], [0.42, 6.5, 4.1], [3.81, 6.52, 4.26], [5.38, 8.64, 5.11], [3.79, 3.32, 5.2], [0.4, 3.32, 5.22], [0.43, 0.24, 6.22], [5.4, 5.46, 6.21], [2.06, 5.42, 6.22], [3.77, 7.58, 7.22], [2.08, 2.3, 7.27], [7.05, 7.54, 7.26], [7.1, 4.42, 8.27], [3.68, 4.42, 8.28], [0.44, 4.35, 8.36], [2.01, 6.48, 9.16], [5.39, 6.45, 9.3], [0.48, 1.28, 9.43], [5.38, 3.47, 10.22], [7.1, 8.58, 10.31], [2.37, 3.24, 10.81], [0.4, 5.39, 11.44], [3.18, 6.11, 11.48], [7.24, 5.37, 11.53], [4.84, 3.98, 12.78], [0.25, 2.38, 12.78], [2.13, 4.5, 13.6], [2.96, 1.9, 13.56], [-0.6, 5.0, 14.27], [4.04, 6.66, 14.31], [6.5, 5.28, 14.56], [6.04, 8.12, 16.14], [4.23, 3.55, 15.54], [1.13, 2.82, 15.59], [1.4, 5.94, 16.33], [7.85, 6.01, 16.77], [4.38, 6.04, 16.9], [-0.42, 3.94, 17.64], [6.17, 3.94, 17.69], [2.78, 3.89, 17.8], [1.22, 1.82, 18.71], [2.78, 7.1, 18.82], [6.19, 7.11, 18.87], [6.19, 10.23, 19.87], [1.2, 4.95, 19.79], [4.53, 4.99, 19.83], [2.84, 2.85, 20.83], [4.53, 8.12, 20.9], [-0.43, 2.89, 20.87], [-0.45, 5.96, 21.86], [2.93, 5.96, 21.88], [6.18, 6.05, 21.96], [4.61, 3.93, 22.81], [1.23, 3.91, 22.98], [6.16, 9.14, 23.02], [1.27, 6.94, 23.79], [-0.47, 1.85, 23.93], [4.3, 7.16, 24.34], [6.29, 5.02, 25.04], [3.82, 12.85, 2.04], [3.48, 9.76, 2.74], [-2.93, 9.67, 3.16], [0.46, 9.54, 3.29], [5.35, 11.72, 4.09], [-1.23, 11.72, 4.11], [2.16, 11.75, 4.26], [3.73, 13.86, 5.12], [2.14, 8.56, 5.19], [-1.26, 8.55, 5.21], [-1.22, 5.46, 6.21], [3.76, 10.7, 6.22], [0.4, 10.66, 6.24], [2.12, 12.8, 7.26], [0.42, 7.53, 7.24], [5.39, 12.76, 7.29], [5.44, 9.68, 8.27], [2.03, 9.68, 8.26], [-1.21, 9.61, 8.36], [0.38, 11.72, 9.23], [3.76, 11.71, 9.43], [-1.15, 6.52, 9.37], [3.69, 8.69, 10.14], [5.46, 13.77, 10.36], [0.76, 8.51, 10.74], [-1.27, 10.68, 11.46], [1.68, 11.44, 11.55], [5.5, 10.6, 11.59], [4.02, 12.95, 12.5], [3.18, 9.16, 12.73], [-1.23, 7.62, 12.48], [0.45, 9.71, 13.52], [1.3, 7.1, 13.56], [-2.24, 10.36, 14.36], [2.33, 11.72, 14.3], [4.84, 10.37, 14.6], [4.54, 13.32, 15.48], [2.51, 8.79, 15.58], [-0.6, 8.01, 15.53], [-0.16, 11.13, 16.27], [6.2, 11.26, 16.76], [2.83, 11.38, 16.85], [-2.0, 9.2, 17.76], [4.42, 9.25, 17.88], [1.12, 9.12, 17.82], [-0.42, 7.0, 18.71], [1.16, 12.33, 18.78], [4.54, 12.35, 18.81], [4.52, 15.41, 19.8], [-0.43, 10.19, 19.82], [2.87, 10.24, 19.86], [1.18, 8.06, 20.85], [2.88, 13.35, 20.86], [-2.07, 8.11, 20.9], [-2.11, 11.2, 21.88], [1.28, 11.21, 21.88], [4.53, 11.29, 21.98], [2.96, 9.16, 22.83], [-0.42, 9.14, 22.98], [4.5, 14.36, 23.0], [-0.39, 12.18, 23.79], [-2.12, 7.07, 23.93], [2.64, 12.39, 24.35], [4.64, 10.25, 25.05], [5.44, 7.4, 12.03], [6.76, 7.97, 13.93]]}, "run_times": ["search for forms and paths on the learned potential PET-MAD, 31 runs (127 to 153 atoms): 2 to 1,230 s each on 8 vCPUs (AMD EPYC, AMD EPYC 9755, Intel Xeon).", "search for forms and paths on the learned potential PET-MAD, 2 runs (151 to 153 atoms): 1,872 to 2,997 s each on 16 vCPUs (AMD EPYC).", "force constants on the learned potential PET-MAD, from which DFT's optimiser starts, 10 runs (151 to 153 atoms): 31 to 82 s each on 8 vCPUs (AMD EPYC, Intel Xeon).", "r²SCAN relaxations of forms, paths and saddles in the DFT code, 16 runs (151 to 153 atoms): 18 to 179 s each on one H100.", "r²SCAN single point, with a search for lower electronic states, in the DFT code, 13 runs (127 to 153 atoms): 56 to 82 s each on one H100.", "PBEsol stresses of the perfect crystal, for its lattice, in the DFT code (1 atoms): 38 s on 16 vCPUs (Intel Xeon).", "PBEsol single point, with a search for lower electronic states, in the DFT code, 11 runs (127 to 152 atoms): 18 to 50 s each on one H100.", "RPBE stresses of the perfect crystal, for its lattice, in the DFT code (1 atoms): 9 s on 16 vCPUs (Intel Xeon).", "RPBE single point, with a search for lower electronic states, in the DFT code, 11 runs (127 to 152 atoms): 17 to 42 s each on one H100.", "PBEsol single point, with a search for lower electronic states, in the DFT code, 2 runs (153 atoms): 975 to 1,932 s each on 16 vCPUs (AMD EPYC, AMD EPYC 9755).", "RPBE single point, with a search for lower electronic states, in the DFT code, 2 runs (153 atoms): 1,959 to 2,209 s each on 16 vCPUs (AMD EPYC 9755, Intel Xeon).", "r²SCAN single point, with a search for lower electronic states, in the DFT code, 5 runs (128 to 152 atoms): 1,254 to 3,987 s each on 16 vCPUs (AMD EPYC 9755, Intel Xeon 6975P-C).", "r²SCAN relaxations of forms, paths and saddles in the DFT code, 18 runs (127 to 129 atoms): 396 to 10,937 s each on 8 vCPUs (AMD EPYC, AMD EPYC 9755, Intel Xeon, Intel Xeon 6975P-C)."]}